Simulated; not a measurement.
{"material": "amorphous SiO₂/largely crystalline HfO₂ with an oxide layer of 50% Hg and 50% Sc", "family": "dipole layers between amorphous silica and largely crystalline hafnia", "design": {"dopant": "Sc", "codopant": "Hg", "share": 50}, "added_cations_1e14_per_cm2": {"Hg": 3.63, "Sc": 3.63}, "method": "Learned potentials made this structure. NEP89 quenched the two films, and PET-MAD relaxed them, and then, with every mass set to 25 u, melted the middle of the stack at 5000 K, held it at 3200 K for 4.5 ps, cooled it to 1400 K in 9 ps and then to 100 K, and relaxed it. r²SCAN at 500 eV (PAW, Γ point, dipole correction) then relaxed it for up to 12 steps, towards 0.12 eV/Å. Atoms tagged 0 stayed where the potentials put them, and those tagged 2 moved as one body. The undoped stacks' and crystalline oxides' values were calculated beforehand in the DFT code, with the same PAW files. A threshold shift is the vacuum step of a blank, which is the same stack with a layer of HfO₂, less this stack's.", "check_against_measurements": "This method missed its check: for six elements, differences between mean shifts were 0.32 V off, where 0.25 was allowed and predicting no change gives 0.44. That supports a large change's direction, and not its size. The other quantities are unchecked. No measured shift was compared for Hg. Measured with Sc alone, in other stacks: −0.05 V for a whole film of its oxide, with fixed charge taken out (Adachi et al., ECS Transactions 11(4), 157, 2007).", "limits": "There is no silicon channel, gate metal or fixed charge, and the layer was put at the interface by hand. The potentials have no explicit long-range electrostatics. PET-MAD's energies favour large dipoles more than r²SCAN's do, so it probably exaggerates differences between layers. The slab's free faces can set its gap. The melt's height is fixed by an assumed volume for each oxide, which the added thickness mostly repeats.", "note": "This is one small glass. Its step scatters from glass to glass by 0.6 to 1.2 V, depending on the layer, so only the mean of many is a prediction. A state's shares are as the DFT code divides it among the atoms, and another division would give other shares.", "zero_of_the_shifts": "The blank only adds HfO₂ to HfO₂, which should shift nothing, yet its vacuum step lies 0.26 ± 0.05 V from that of the stack with no layer, for an unknown cause. So the zero of these shifts is unsure by about that much, and those from the blank were mostly more negative than the measured ones.", "r2SCAN": {"vacuum_step_hafnia_less_silica_eV": -1.226, "slab_gap_eV": 0.567, "highest_filled_state_shares": {"O": 0.95, "Si": 0.02, "Hf": 0.0, "Hg": 0.0, "Sc": 0.03}, "lowest_empty_state_shares": {"O": 0.51, "Si": 0.01, "Hf": 0.01, "Hg": 0.46, "Sc": 0.01}, "threshold_shift_V": -0.05, "largest_force_left_eV_per_angstrom": 0.204, "dopants": {"Hg": {"effective_coordination_number": 2.57, "oxygen_bond_angstrom": 2.156, "share_of_its_oxygens_on_Si": 0.3, "share_of_its_oxygens_on_Hf": 0.7}, "Sc": {"effective_coordination_number": 4.35, "oxygen_bond_angstrom": 2.049, "share_of_its_oxygens_on_Si": 0.5, "share_of_its_oxygens_on_Hf": 0.44}}, "Si_O_Si_bridges": 43, "oxygens_on_one_Si": 10, "O_O_bonds": 0}, "structure_from_the_learned_potentials": {"cell_angstrom": [10.5, 10.5, 29.0], "elements": "O O O O O O Si O Si Si Si O O O O O Si Si Si O O O O O O Si Si Si O O O Si O O O O Si O O O O Si O O O O Si Si O O Si Si O O Si O O O O O Si Si Si Si O O O Si O O O Si O O Hf O O Hf Hf Hf O O O Hf O O O O Hf O O O Hf O O Hf O O O O Hf O Hf O O Hf O O O O O O Hf Hf Hf O Hf Hf O O O Hf Hf O Hf O O O Hf O Hf O O O O O O O O Hf Hf O O Hf Hg Hg O O O O Sc O Sc O O O Sc O Sc Hg O Hg", "tags": "010001100100101110101101100111011110100001101111011100001100000110101010222211121121122122122121222111221222211122111111122211121211212121222211111111111111111111", "positions_angstrom": [[2.609, 7.785, 8.31], [6.689, 5.136, 11.665], [5.663, 5.964, 8.527], [4.306, 8.141, 6.362], [8.296, 1.01, 6.198], [9.846, 5.314, 14.283], [9.273, 2.727, 11.044], [8.242, 5.737, 7.522], [5.286, 4.387, 8.461], [9.897, 4.992, 12.714], [10.488, 8.053, 6.476], [6.395, 3.799, 7.451], [3.283, 2.978, 11.842], [2.153, 3.563, 5.742], [5.384, 3.73, 9.918], [1.056, 9.727, 9.677], [1.905, 5.774, 11.017], [8.825, 5.439, 6.036], [1.261, 8.17, 9.169], [3.838, 4.085, 7.799], [4.743, 1.028, 10.416], [0.918, 5.112, 12.151], [0.274, 1.742, 6.032], [8.72, 1.175, 13.778], [0.419, 4.804, 16.606], [6.728, 1.001, 6.529], [0.624, 3.317, 6.276], [7.297, 9.446, 11.864], [7.794, 6.784, 9.791], [9.863, 1.228, 10.777], [6.477, 1.127, 8.157], [5.739, 0.231, 9.384], [9.356, 3.475, 12.491], [6.847, 9.982, 10.35], [5.82, 2.582, 12.297], [6.797, 8.0, 7.546], [1.035, 3.479, 9.341], [1.538, 8.068, 5.958], [9.853, 0.628, 8.226], [2.889, 5.972, 6.287], [6.051, 10.086, 6.105], [9.677, 10.392, 13.427], [1.442, 1.89, 9.434], [4.785, 4.361, 5.382], [3.945, 0.811, 13.092], [2.015, 4.671, 9.822], [4.342, 1.788, 11.866], [0.323, 0.688, 9.547], [9.567, 6.902, 5.738], [10.138, 3.715, 10.114], [0.519, 5.791, 15.317], [7.594, 6.472, 11.363], [9.976, 4.324, 5.706], [4.895, 9.647, 8.426], [7.15, 6.618, 8.339], [6.222, 2.207, 5.545], [0.757, 0.176, 13.288], [1.312, 7.187, 10.458], [7.487, 4.775, 5.273], [0.604, 3.731, 7.83], [3.409, 4.463, 6.265], [5.507, 8.925, 7.108], [6.265, 3.812, 5.831], [6.416, 3.61, 11.158], [6.946, 7.825, 11.962], [0.049, 7.833, 8.128], [7.727, 2.839, 10.599], [2.859, 7.511, 6.726], [9.042, 6.134, 11.964], [9.984, 9.557, 6.127], [8.895, 9.62, 12.159], [9.77, 0.587, 6.619], [8.828, 3.577, 21.713], [1.835, 8.828, 21.72], [7.078, 10.241, 22.199], [3.578, 1.182, 23.727], [0.227, 4.926, 19.904], [4.539, 3.452, 16.577], [1.932, 3.603, 19.452], [5.33, 2.329, 23.301], [3.13, 9.897, 15.743], [1.682, 2.877, 14.288], [3.584, 8.873, 23.678], [0.285, 0.809, 18.354], [6.492, 7.341, 19.214], [1.831, 6.106, 21.911], [7.081, 6.432, 23.723], [7.118, 9.936, 20.065], [7.08, 4.991, 22.197], [1.831, 3.578, 21.716], [5.248, 9.951, 17.829], [5.333, 3.575, 21.714], [3.579, 10.241, 22.202], [7.088, 7.663, 15.674], [8.83, 8.826, 21.717], [5.281, 5.722, 19.461], [0.081, 6.432, 23.725], [5.328, 0.854, 21.913], [7.08, 1.183, 23.723], [8.927, 10.27, 17.878], [8.512, 8.957, 16.24], [4.896, 1.943, 18.132], [8.829, 2.329, 23.298], [3.581, 3.624, 23.672], [3.232, 1.828, 16.163], [1.832, 7.577, 23.303], [1.83, 0.856, 21.912], [0.079, 1.184, 23.725], [3.582, 6.43, 23.723], [0.594, 1.262, 16.473], [8.949, 7.756, 17.919], [4.243, 4.173, 14.795], [0.08, 10.243, 22.201], [3.58, 4.991, 22.197], [8.915, 8.946, 19.577], [8.746, 5.007, 18.042], [6.625, 1.127, 17.543], [10.446, 6.321, 18.26], [7.007, 4.802, 20.137], [6.455, 10.18, 13.024], [1.944, 5.865, 14.605], [5.331, 7.578, 23.299], [1.83, 2.329, 23.301], [0.079, 8.874, 23.676], [5.354, 8.929, 19.598], [3.564, 9.932, 20.01], [5.365, 5.003, 17.633], [8.83, 0.853, 21.91], [2.069, 8.311, 19.577], [5.328, 8.826, 21.714], [3.42, 0.501, 17.73], [3.954, 7.391, 19.648], [5.331, 6.103, 21.908], [10.46, 2.668, 19.007], [7.078, 8.874, 23.673], [9.581, 9.352, 14.694], [7.08, 3.625, 23.675], [6.285, 2.365, 15.96], [0.077, 3.625, 23.672], [0.08, 4.993, 22.198], [8.831, 7.578, 23.302], [8.831, 6.105, 21.911], [10.393, 10.235, 20.099], [8.702, 3.7, 19.502], [1.688, 8.479, 15.853], [7.318, 5.977, 16.831], [7.753, 2.216, 18.71], [0.058, 7.664, 19.851], [0.045, 7.208, 16.04], [1.813, 6.937, 18.148], [2.847, 4.249, 13.413], [2.207, 1.64, 18.958], [1.411, 3.028, 16.228], [1.732, 9.726, 18.139], [3.278, 5.882, 11.854], [2.702, 3.913, 17.643], [6.868, 1.24, 14.212], [3.546, 4.734, 20.108], [2.323, 0.923, 14.278], [5.241, 8.854, 14.949], [7.073, 10.395, 15.85], [3.964, 7.289, 13.35]]}, "structure_after_r2SCAN": {"cell_angstrom": [10.5, 10.5, 29.0], "elements": "O O O O O O Si O Si Si Si O O O O O Si Si Si O O O O O O Si Si Si O O O Si O O O O Si O O O O Si O O O O Si Si O O Si Si O O Si O O O O O Si Si Si Si O O O Si O O O Si O O Hf O O Hf Hf Hf O O O Hf O O O O Hf O O O Hf O O Hf O O O O Hf O Hf O O Hf O O O O O O Hf Hf Hf O Hf Hf O O O Hf Hf O Hf O O O Hf O Hf O O O O O O O O Hf Hf O O Hf Hg Hg O O O O Sc O Sc O O O Sc O Sc Hg O Hg", "tags": "010001100100101110101101100111011110100001101111011100001100000110101010222211121121122122122121222111221222211122111111122211121211212121222211111111111111111111", "positions_angstrom": [[2.609, 7.785, 8.31], [6.712, 5.039, 11.657], [5.663, 5.964, 8.527], [4.306, 8.141, 6.362], [8.296, 1.01, 6.198], [9.828, 5.209, 14.171], [9.258, 2.645, 10.993], [8.242, 5.737, 7.522], [5.286, 4.387, 8.461], [9.872, 4.911, 12.603], [10.488, 8.053, 6.476], [6.395, 3.799, 7.451], [3.254, 2.926, 11.733], [2.153, 3.563, 5.742], [5.378, 3.702, 9.903], [1.084, 9.715, 9.664], [1.877, 5.761, 10.965], [8.825, 5.439, 6.036], [1.261, 8.166, 9.155], [3.838, 4.085, 7.799], [4.75, 1.0, 10.371], [0.913, 5.049, 12.089], [0.274, 1.742, 6.032], [8.692, 1.007, 13.619], [0.428, 4.688, 16.411], [6.728, 1.001, 6.529], [0.624, 3.317, 6.276], [7.234, 9.318, 11.766], [7.79, 6.764, 9.788], [9.874, 1.158, 10.77], [6.477, 1.127, 8.157], [5.748, 0.209, 9.349], [9.337, 3.394, 12.438], [6.826, 9.887, 10.275], [5.797, 2.51, 12.257], [6.797, 8.0, 7.546], [1.039, 3.446, 9.325], [1.538, 8.068, 5.958], [9.853, 0.628, 8.226], [2.889, 5.972, 6.287], [6.051, 10.086, 6.105], [9.633, 10.225, 13.251], [1.455, 1.865, 9.423], [4.785, 4.361, 5.382], [3.894, 0.769, 13.006], [2.018, 4.653, 9.796], [4.324, 1.738, 11.796], [0.337, 0.66, 9.527], [9.567, 6.902, 5.738], [10.132, 3.654, 10.092], [0.498, 5.705, 15.166], [7.566, 6.397, 11.336], [9.976, 4.324, 5.706], [4.895, 9.647, 8.426], [7.15, 6.618, 8.339], [6.222, 2.207, 5.545], [0.717, -0.011, 13.112], [1.295, 7.18, 10.453], [7.487, 4.775, 5.273], [0.604, 3.731, 7.83], [3.409, 4.463, 6.265], [5.507, 8.925, 7.108], [6.265, 3.812, 5.831], [6.416, 3.531, 11.122], [6.857, 7.708, 11.953], [0.049, 7.833, 8.128], [7.713, 2.745, 10.552], [2.859, 7.511, 6.726], [9.039, 6.082, 11.895], [9.984, 9.557, 6.127], [8.846, 9.452, 12.005], [9.77, 0.587, 6.619], [8.727, 3.316, 21.398], [1.734, 8.567, 21.405], [6.977, 9.981, 21.883], [3.477, 0.921, 23.412], [0.056, 4.631, 19.618], [4.428, 3.156, 16.323], [1.804, 3.395, 19.19], [5.229, 2.068, 22.986], [3.236, 9.48, 15.241], [1.609, 2.768, 14.21], [3.482, 8.612, 23.363], [0.174, 0.573, 18.016], [6.304, 7.04, 18.787], [1.73, 5.845, 21.595], [6.98, 6.172, 23.408], [7.012, 9.674, 19.695], [6.979, 4.731, 21.882], [1.73, 3.318, 21.401], [5.127, 9.657, 17.513], [5.232, 3.314, 21.399], [3.478, 9.98, 21.887], [6.828, 7.495, 15.397], [8.729, 8.565, 21.402], [5.163, 5.417, 19.202], [-0.02, 6.172, 23.41], [5.228, 0.594, 21.598], [6.979, 0.922, 23.408], [8.914, 10.001, 17.561], [8.417, 8.72, 15.99], [4.865, 1.694, 18.034], [8.728, 2.069, 22.983], [3.48, 3.363, 23.357], [3.172, 1.459, 16.014], [1.731, 7.316, 22.988], [1.729, 0.595, 21.597], [-0.022, 0.923, 23.41], [3.481, 6.17, 23.408], [0.64, 0.85, 16.123], [8.722, 7.495, 17.676], [4.21, 4.031, 14.604], [-0.021, 9.982, 21.886], [3.479, 4.731, 21.882], [8.836, 8.734, 19.295], [8.639, 4.766, 17.678], [6.569, 0.871, 17.367], [10.288, 6.106, 18.004], [6.942, 4.547, 19.794], [6.383, 10.053, 12.907], [1.931, 5.872, 14.459], [5.23, 7.317, 22.984], [1.729, 2.068, 22.986], [-0.022, 8.613, 23.361], [5.26, 8.615, 19.302], [3.491, 9.708, 19.678], [5.245, 4.69, 17.379], [8.729, 0.592, 21.595], [1.964, 8.047, 19.29], [5.227, 8.566, 21.399], [3.367, 0.347, 17.745], [3.817, 7.133, 19.408], [5.23, 5.843, 21.593], [10.441, 2.561, 18.235], [6.977, 8.614, 23.358], [9.544, 9.148, 14.5], [6.979, 3.365, 23.36], [6.198, 2.121, 15.816], [-0.024, 3.364, 23.357], [-0.021, 4.732, 21.883], [8.73, 7.317, 22.986], [8.73, 5.844, 21.596], [10.331, 10.02, 19.771], [8.631, 3.494, 19.179], [1.455, 8.451, 15.638], [7.106, 5.734, 16.594], [7.803, 1.9, 18.472], [-0.058, 7.427, 19.565], [-0.108, 7.083, 15.868], [1.684, 6.673, 17.892], [2.771, 4.092, 13.287], [2.055, 1.414, 18.848], [1.183, 2.79, 16.139], [1.693, 9.485, 17.808], [3.271, 5.875, 11.812], [2.624, 3.593, 17.366], [6.822, 1.075, 14.051], [3.42, 4.488, 19.788], [2.227, 0.81, 14.118], [5.07, 8.542, 15.26], [7.046, 10.182, 15.691], [3.705, 7.157, 13.412]]}, "run_times": ["melt and quench of 2 cells with the learned potential PET-MAD, 64 runs (162 atoms): 2,800 to 8,957 s each on 4 vCPUs (AMD EPYC, Intel Xeon).", "r²SCAN relaxation, 122 runs (162 atoms): 133 to 1,452 s each on 16 vCPUs (AMD EPYC, Intel Xeon).", "HSE06 single point, 2 runs (162 atoms): 422 to 810 s each on 16 vCPUs (AMD EPYC, Intel Xeon)."]}